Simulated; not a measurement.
{"formula": "Sn2TeS3", "space_group": "C2/m", "property": "point defect", "of": {"defect": "Te on S's site", "site": ["S", "8j", 0.2196, 0.2469, 0.6673]}, "method": {"name": "r²SCAN+rVV10 supercell at one k-point, searched from several starting structures in PBEsol, corrected for its size, and set against HSE06's band edges", "program": "VASP 6.6.1, with our DFT code for the band edges and the permittivity, and pydefect 0.10.1 for the correction"}, "notes": ["Charges from +4 to −2 were calculated, in a supercell of 48 atoms whose images lie 11.8 Å apart. There, at one mean-value k-point, away from Γ, VASP relaxed 24 defect structures with PBEsol, and then, with r²SCAN+rVV10, the best at each charge that the defect held. A relaxation stops, often at its first step in the second functional, once it is predicted to gain under 4 meV more in the first or 8 meV in the second, and that gain is counted. One that runs out of steps may have up to 50 meV left. The size correction (after Kumagai and Oba) uses a static permittivity of 8 to 20 by axis. Of three sites it is on the one that is lowest at a charge of 0, by 0.00 and 0.08 eV in PBEsol. Its other charges were started only there, and on another site its levels may differ.", "An electron that might trap itself beside it wasn't sought. Only the nearest neighbours are listed, so longer bonds may be left out.", "The remaining notes are on the crystal's structure and ground state.", "Without spin–orbit coupling, a narrow gap in r²SCAN+rVV10 of a compound of Sb, Te, Hg or Tl can be too wide as well as too narrow."], "caution": "Some of these results are doubtful; see the notes after them.", "values": {"stable_charges": null, "transition_levels": null, "formation_energy_with_fermi_level_at_valence_band_top_eV": null, "formation_energy_with_fermi_level_in_mid_gap_eV": null}, "structure": {"cell": {"a": 12.514, "b": 7.539, "c": 9.026, "beta": 133.59}, "sites": [["Sn", "4g", 0, 0.2456, 0], ["Sn", "4i", 0.2509, 0, 0.4963], ["Te", "4i", 0.4339, 0, 0.1658], ["S", "4i", 0.0287, 0, 0.8306], ["S", "8j", 0.2196, 0.2469, 0.6673]], "relaxed_in": "r²SCAN+rVV10", "starting_structure": "a calculated one from the Open Quantum Materials Database"}, "ground_state": {"method": "r²SCAN+rVV10", "program": "our DFT code", "energy_above_hull_meV_per_atom": 40, "magnetic_order": "none"}, "notes_on_the_results": {"notes": ["The band edges are HSE06's, by our DFT code, 1.1 eV apart. Aligned by the mean electrostatic potential, HSE06's valence-band top lies 0.23 eV below r²SCAN+rVV10's, and its conduction-band bottom 0.15 eV above r²SCAN+rVV10's, whose gap is 0.67 eV with the supercell's settings. These values leave out spin–orbit coupling, which hardly changes the ground state's gap. Unless it is said below, a deep level stays put while those edges move, so its depth changes by that edge's shift.", "The defect's levels aren't settled, since not every starting structure settled in the search for a distortion that traps a hole there.", "What follows is what came out all the same, and none of it is settled. As the Fermi level rises through the gap, the defect's charge goes from +2 to 0. (+2/0) lies 0.41 eV above the valence-band top and 0.65 eV below the conduction-band bottom. It takes more than one electron at once, and there the charge +1 lies at most 0.41 eV higher (which is what a free hole adds to the charge of 0), so the size of any negative U isn't known.", "At a charge of 0, it has 3 Sn at 2.87 to 2.90 Å and 1 Te at 3.45 Å, where S had 3 Sn at 2.60 Å, and lies 0.4 Å off the site. At a charge of +2, it has 1 Te at 2.80 Å and 3 Sn at 2.91 to 3.33 Å, where S had 3 Sn at 2.60 Å, and lies 0.6 Å off the site, and one Te atom has moved 0.8 Å towards the defect's site.", "At a charge of +4 it can rearrange, but the best such structure that was found misses being stable by 0.22 eV where it comes nearest: it has 2 Te at 2.76 to 2.88 Å, 1 Sn at 3.04 Å and 1 S at 3.18 Å, where S had 3 Sn at 2.60 Å (of which 2 Sn are now 3.67 to 3.99 Å away), and lies 1.2 Å off the site.", "Formation energy, not settled: 0.32 eV with the Fermi level in mid-gap (−0.49 eV at the valence-band top and 0.32 eV at the conduction-band bottom), under the conditions of growth that favour the defect most, with chemical potentials, counted from the elements at 0 K, of 0.00 eV for Te and −0.49 eV for S, in equilibrium with elemental Te, solid SnS₂ from the Materials Project and solid Sn₃Te₄ from Alexandria. Where the energy is below zero, the defect would form until it had moved the Fermi level. These energies put the crystal 40 meV per atom above its competing phases of other formulas, so it is taken as level with them, which narrows the chemical potentials' range or fixes them.", "Not every starting structure settled in the search for a distortion that traps a hole at a charge of 0, so a lower state at a charge of +1 may have been missed.", "The remaining notes are on the crystal's structure and ground state.", "The crystal's relaxation moved far from the starting structure.", "The crystal's relaxation began in space group P-1 with 12 atoms in the primitive cell, and ended within 0.03 Å of the higher symmetry of space group C2/m."], "on_the_method": {"known_error": "This sort of defect wasn't checked systematically, but donors' levels deeper than 0.1 eV were 0.4 eV from measured ones on average, and anion vacancies' 0.6 eV; formation energies were 0.5 eV off for Schottky and Frenkel pairs, nearly all in halides, and a like calculation of neutral oxygen vacancies was 0.8 eV off."}}, "run_times": {"this_property": ["Our DFT code, r²SCAN single point (12 atoms, 36 k-points): 10 s on 4 vCPUs (AMD EPYC).", "Our DFT code, r²SCAN single point (12 atoms, 5×5×5 k-mesh): 8 s on 16 vCPUs (AMD EPYC).", "Our DFT code, r²SCAN single point with band energies, 2 runs (12 atoms, 80 k-points): 12 s (bands at 53 k-points) and 18 s (bands at 247 k-points) on 16 vCPUs (AMD EPYC).", "Our DFT code, r²SCAN single point with band energies (12 atoms, 4×4×4 k-mesh, bands at 4 k-points): 14 s on 4 vCPUs (AMD EPYC).", "Our DFT code, HSE06 single point with band energies (12 atoms, 4×4×4 k-mesh, bands at 4 k-points): 2.6 min on 32 vCPUs (Intel Xeon).", "Our DFT code, r²SCAN DFPT Γ-point phonons, permittivity and Born charges with their ground state (12 atoms, 80 k-points, further k-points of its own for the field's response): 73 s on 16 vCPUs (AMD EPYC).", "pydefect, finite-size charge corrections, 22 runs: 2 to 4 s each on 4 vCPUs (Intel Xeon), summing to 49 s.", "Its runs, timed or not, include those on the perfect crystal, and any on an element, but not those behind its hull of competing phases."]}}